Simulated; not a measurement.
{"formula": "CaMg11Zn", "space_group": "C2/m", "property": "electric field gradients and quadrupole couplings", "method": {"name": "r²SCAN", "program": "dft", "known_error": "In our tests on 74 crystals, 83 quadrupole couplings of various elements lay typically 10% from the measured ones, and within 25% four times in five, though small ones can be far off."}, "notes": ["The gradients are for atoms at rest. Vzz is the tensor's principal value of largest size. A coupling is the size of eQVzz/h, for the isotope's tabulated quadrupole moment Q (Stone, IAEA, INDC(NDS)-0833, 2021). A site's number counts its element's sites in the structure's order."], "caution": "Some of these results are doubtful; see the notes after them.", "values": {"sites": {"Ca": {"Vzz_1e21_V_per_m2": 0.56, "asymmetry": 0.63, "isotope": "43Ca", "quadrupole_coupling_size_MHz": 0.551, "highest_NQR_line_MHz": 0.113}, "Mg1": {"Vzz_1e21_V_per_m2": -0.43, "asymmetry": 0.57, "isotope": "25Mg", "quadrupole_coupling_size_MHz": 2.05, "highest_NQR_line_MHz": 0.582}, "Mg2": {"Vzz_1e21_V_per_m2": -0.49, "asymmetry": 0.91, "isotope": "25Mg", "quadrupole_coupling_size_MHz": 2.36, "highest_NQR_line_MHz": 0.632}, "Mg3": {"Vzz_1e21_V_per_m2": -0.62, "asymmetry": 0.93, "isotope": "25Mg", "quadrupole_coupling_size_MHz": 2.99, "highest_NQR_line_MHz": 0.8}, "Mg4": {"Vzz_1e21_V_per_m2": 0.27, "asymmetry": 0.59, "isotope": "25Mg", "quadrupole_coupling_size_MHz": 1.29, "highest_NQR_line_MHz": 0.365}, "Zn": {"Vzz_1e21_V_per_m2": -1.45, "asymmetry": 0.05, "Vzz_axis": "at 34° to its shortest bond (to Mg)", "isotope": "67Zn", "quadrupole_coupling_size_MHz": 4.28, "highest_NQR_line_MHz": 1.28}}}, "structure": {"cell": {"a": 5.775, "b": 14.512, "c": 7.695, "beta": 110.42}, "sites": [["Ca", "2a", 0, 0, 0], ["Mg", "2c", 0, 0, 0.5], ["Mg", "4e", 0.25, 0.25, 0], ["Mg", "8j", 0.0999, 0.3949, 0.2204], ["Mg", "8j", 0.1762, 0.1736, 0.3568], ["Zn", "2d", 0, 0.5, 0.5]], "relaxed_in": "r²SCAN", "starting_structure": "a calculated one from the Alexandria database"}, "ground_state": {"method": "r²SCAN", "program": "dft", "energy_above_hull_meV_per_atom": 16, "magnetic_order": "none"}, "notes_on_the_results": {"notes": ["At Zn, a coarser mesh of k-points changes the gradient by 6%.", "At Ca, Mg1, Mg2, Mg3 and Mg4, a coarser mesh of k-points may change the gradient by up to a quarter, or by 0.04 × 10²¹ V/m² where it is small.", "Where the asymmetry is near 1, Vzz's sign and axis say little."]}, "run_times": {"this_property": ["r²SCAN single point with electric field gradients, 2 runs (13 atoms): 10 s (375 k-points) and 28 s (768 k-points) on 16 vCPUs (AMD EPYC)."]}}